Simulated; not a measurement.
{"formula": "KVS2", "space_group": "C2/c", "property": "magnetic ground state among collinear orders", "method": {"name": "r²SCAN+rVV10", "program": "dft", "known_error": "On insulators without a U in our tests, it told rightly whether a magnet has a net moment or is an antiferromagnet in 124 of 135, missed measured ordered moments by 0.4 μB on average, and gave an order to 9 of 22 that really have none. Its competing phases and elements may have used any of our builds. Put on one zero, their energies agreed within 0.13 meV per atom in nine of ten, but about one magnetic run in fifty ended in another state."}, "notes": ["The moments are spins alone, and a site's is that within a sphere whose radius is about 0.4 of its atom's shortest bond.", "A label such as V2 counts that element's sites, in the structure's order.", "Without a U, the gap in r²SCAN+rVV10 of a compound with moments on an open d shell can be several times too narrow."], "caution": "Some of these results are doubtful; see the notes after them.", "values": {"magnetic_order": "antiferromagnetic", "kind_of_order_is_decided_in_this_method": true, "net_moment_μB_per_formula_unit": 0.0, "site_moments_μB": {"V2": [1.02, -1.02], "V1": [1.41, -1.41], "S1": [0.06, -0.06]}, "list_of_orders": [{"order": "the ground state's order (spins opposed in half of the V–V pairs at 2.83 Å and 3/8 at 6.61 Å)", "energy_meV_per_magnetic_atom": -103}, {"order": "spins opposed in half of the V–V pairs at 2.83 Å and 5/8 at 6.61 Å", "energy_meV_per_magnetic_atom": -102}, {"order": "spins opposed in all of the V–V pairs at 2.83 Å and half at 6.61 Å (0.5 μB on V)", "energy_meV_per_magnetic_atom": -75}, {"order": "spins opposed in none of the V–V pairs at 2.83 Å and all at 6.61 Å (0.2 to 1.4 μB on V)", "energy_meV_per_magnetic_atom": -46}, {"order": "parallel spins (1.6 μB on V)", "energy_meV_per_magnetic_atom": 0}]}, "structure": {"cell": {"a": 12.747, "b": 5.666, "c": 12.885, "beta": 119.28}, "sites": [["K", "8f", 0.1845, 0.113, 0.1045], ["V", "4e", 0, 0.3647, 0.25], ["V", "4e", 0, 0.8798, 0.25], ["S", "8f", 0.036, 0.372, 0.6381], ["S", "8f", 0.1583, 0.1175, 0.3532]], "relaxed_in": "r²SCAN+rVV10", "starting_structure": "a calculated one, made by putting other elements into a structure from the Materials Project or the Crystallography Open Database and relaxing it with the learned potential PET-OMat"}, "ground_state": {"method": "r²SCAN+rVV10", "program": "dft", "energy_above_hull_meV_per_atom": 91}, "notes_on_the_results": {"notes": ["By their coarse meshes of k-points, the list's energies can be several meV off.", "The crystal's relaxation began in space group Fddd with 16 atoms in the primitive cell, and didn't keep that symmetry.", "Another structure of this formula, one built by analogy with a form of KCrS₂, in space group R-3m, lies 56 meV per atom below the crystal.", "Spins are opposed in all of the V1–V2 pairs at 2.75 Å and in none at 2.92 Å.", "This is the lowest state found from 26 collinear starts. The list's distances and energies, per V, are from rougher runs with fewer k-points, on one structure close to the final one. With the two compared states relaxed and with the full k-points, this state lies 15.2 meV per V below the state without moments. The list leaves out further states, from −45 up. In the list, the states at −46 and 0 are metals."]}}